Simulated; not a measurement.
{"formula": "BiMn2O2(PO4)", "space_group": "Pnma", "property": "phonon spectrum", "method": {"name": "harmonic phonons by finite displacements in r²SCAN+U", "program": "The DFT code for the forces and phonopy 4.13 for the interpolation, with our own scripts for the force constants and sums", "known_error": "In our tests of r²SCAN on magnetic insulators, mostly with a U, the highest optical frequency at Γ, without any longitudinal shift, was typically 1% from the measured one and at worst 35% (17 crystals), and the entropy, which lacks the spins' part, up to 22% too low (4)."}, "notes": ["The force constants are from frozen waves at 8 distinct wavevectors, on a superlattice that is at least 10 Å across.", "The LO–TO splitting is from Born charges and ε∞ found by perturbation theory with PBEsol+U, on the crystal as relaxed in PBEsol+U, with a U of 3.9 eV on Mn, so the longitudinal modes and the highest frequency are less sure than the rest.", "The sums over the modes are given whether or not the crystal survives to each temperature, and leave out anharmonicity, thermal expansion and the spins' part.", "An instability between the calculated wavevectors could be missed, as could a weak one to a uniform strain.", "The Debye temperature is that of a Debye spectrum with the same mean frequency, and can lie far from the usual one, which rests on the sound waves.", "The dispersion's lines are in the reciprocal axes of the conventional cell, and run from Γ up to the wave that doubles the primitive cell. A point with * is interpolated, which is least sure for the lowest branches, and can make a real mode imaginary. At ζ = 0 the longitudinal modes have their shift for that direction. Only the lowest and the highest modes are listed, and … stands for the rest.", "Wavevectors q are in the reciprocal axes of the conventional cell.", "The vibrations are calculated without spin–orbit coupling, which can shift them with such heavy atoms.", "The remaining notes are on the crystal's structure and ground state.", "In our tests on oxides, the gap in r²SCAN with a U missed measured ones by 0.5 eV on average, and was about as often too wide as too narrow.", "With spin–orbit coupling a gap in r²SCAN+U is usually too narrow, so it needn't be nearer the real one than the gap without.", "r²SCAN+U can choose the wrong magnetic order, or give one to a crystal that really has none."], "caution": "The crystal's structure or ground state is in some doubt; see the notes after the results.", "structure": {"cell": {"a": 12.091, "b": 5.389, "c": 8.109}, "sites": [["Bi", "4c", 0.0947, 0.25, 0.0123], ["Mn", "4c", 0.3982, 0.25, 0.1902], ["Mn", "4c", 0.4017, 0.25, 0.7931], ["P", "4c", 0.1974, 0.25, 0.4685], ["O", "4c", 0.2394, 0.25, 0.2891], ["O", "4c", 0.294, 0.25, 0.5902], ["O", "8d", 0.0057, 0.5027, 0.8341], ["O", "8d", 0.1263, 0.013, 0.492]], "relaxed_in": "r²SCAN+U (U = 1.7 eV on Mn)", "starting_structure": "a calculated one from the Materials Project"}, "values": {"has_imaginary_modes": false, "highest_frequency_cm-1": 1119, "optical_frequencies_at_gamma_cm-1": [31, 41, 57, 60, 67, 72, 73, 73, 74, 78, 83, 86, 92, 102, 106, 111, 112, 118, 118, 120, 121, 129, 132, 133, 136, 136, 142, 146, 148, 151, 157, 158, 159, 160, 167, 172, 178, 185, 191, 199, 207, 208, 212, 218, 230, 236, 238, 239, 248, 254, 259, 264, 273, 279, 291, 292, 293, 301, 308, 319, 322, 334, 339, 356, 359, 364, 365, 380, 387, 391, 392, 401, 408, 418, 421, 433, 436, 446, 448, 452, 454, 480, 512, 520, 530, 532, 533, 537, 539, 540, 540, 549, 551, 558, 559, 584, 585, 599, 606, 608, 610, 958, 960, 961, 961, 961, 962, 977, 977, 1004, 1011, 1032, 1054, 1059, 1062, 1084, 1119], "frequencies_at_zone_boundary_cm-1": {"q = (1/2, 0, 0)": [23, 23, 33, 33, 53, 53, 56, 56, 70, 70, 78, 78, 79, 79, 90, 90, 103, 103, 113, 113, 118, 118, 123, 123, 133, 133, 133, 133, 141, 141, 142, 142, 149, 149, 156, 156, 168, 168, 179, 179, 185, 185, 205, 205, 211, 211, 234, 234, 237, 237, 250, 250, 256, 256, 271, 271, 286, 286, 293, 293, 305, 305, 320, 320, 336, 336, 358, 358, 364, 364, 384, 384, 396, 396, 402, 402, 424, 424, 435, 435, 447, 447, 453, 453, 517, 517, 525, 525, 532, 532, 538, 538, 540, 540, 554, 554, 561, 561, 585, 585, 601, 601, 611, 611, 960, 960, 961, 961, 961, 961, 977, 977, 1007, 1007, 1052, 1052, 1060, 1060, 1118, 1118], "q = (0, 0, 1/2)": [30, 30, 47, 47, 49, 49, 66, 66, 77, 77, 80, 80, 88, 88, 91, 91, 100, 100, 105, 105, 112, 112, 116, 116, 127, 127, 131, 131, 132, 132, 139, 139, 161, 161, 170, 170, 176, 176, 184, 184, 195, 195, 205, 205, 215, 215, 221, 221, 229, 229, 234, 234, 246, 246, 271, 271, 284, 284, 299, 299, 323, 323, 326, 326, 340, 340, 355, 355, 370, 370, 387, 387, 394, 394, 403, 403, 424, 424, 439, 439, 454, 454, 465, 465, 486, 486, 524, 524, 534, 534, 536, 536, 542, 542, 550, 550, 560, 560, 579, 579, 609, 609, 619, 619, 959, 959, 961, 961, 962, 962, 977, 977, 1025, 1025, 1036, 1036, 1086, 1086, 1091, 1091], "q = (1/2, 0, 1/2)": [31, 31, 45, 45, 49, 49, 72, 72, 74, 74, 83, 83, 85, 85, 98, 98, 102, 102, 108, 108, 112, 112, 118, 118, 120, 120, 126, 126, 128, 128, 151, 151, 154, 154, 171, 171, 175, 175, 190, 190, 195, 195, 196, 196, 221, 221, 225, 225, 227, 227, 228, 228, 250, 250, 268, 268, 284, 284, 300, 300, 322, 322, 323, 323, 340, 340, 355, 355, 374, 374, 387, 387, 395, 395, 401, 401, 425, 425, 438, 438, 440, 440, 465, 465, 496, 496, 518, 518, 535, 535, 536, 536, 541, 541, 555, 555, 559, 559, 579, 579, 609, 609, 618, 618, 960, 960, 961, 961, 961, 961, 977, 977, 1026, 1026, 1036, 1036, 1087, 1087, 1090, 1090], "q = (0, 1/2, 0)": [52, 52, 58, 58, 61, 61, 63, 63, 85, 85, 97, 97, 104, 104, 105, 105, 109, 109, 114, 114, 125, 125, 127, 127, 131, 131, 133, 133, 143, 143, 151, 151, 172, 172, 189, 189, 189, 189, 193, 193, 212, 212, 218, 218, 218, 218, 228, 228, 237, 237, 243, 243, 267, 267, 268, 268, 269, 269, 284, 284, 351, 351, 352, 352, 377, 377, 381, 381, 385, 385, 391, 391, 415, 415, 417, 417, 450, 450, 455, 455, 479, 479, 481, 481, 492, 492, 497, 497, 512, 512, 520, 520, 541, 541, 546, 546, 559, 559, 565, 565, 596, 596, 600, 600, 943, 943, 944, 944, 995, 995, 1003, 1003, 1046, 1046, 1046, 1046, 1067, 1067, 1071, 1071], "q = (1/2, 1/2, 1/2)": [54, 54, 54, 54, 64, 64, 64, 64, 85, 85, 85, 85, 101, 101, 101, 101, 112, 112, 112, 112, 124, 124, 124, 124, 137, 137, 137, 137, 155, 155, 155, 155, 180, 180, 180, 180, 189, 189, 189, 189, 215, 215, 215, 215, 227, 227, 227, 227, 242, 242, 242, 242, 265, 265, 265, 265, 274, 274, 274, 274, 362, 362, 362, 362, 378, 378, 378, 378, 390, 390, 390, 390, 413, 413, 413, 413, 448, 448, 448, 448, 474, 474, 474, 474, 500, 500, 500, 500, 520, 520, 520, 520, 544, 544, 544, 544, 554, 554, 554, 554, 600, 600, 600, 600, 943, 943, 943, 943, 1002, 1002, 1002, 1002, 1031, 1031, 1031, 1031, 1081, 1081, 1081, 1081], "q = (1/2, 1/2, 0)": [54, 54, 54, 54, 60, 60, 60, 60, 87, 87, 87, 87, 104, 104, 104, 104, 113, 113, 113, 113, 129, 129, 129, 129, 132, 132, 132, 132, 146, 146, 146, 146, 183, 183, 183, 183, 185, 185, 185, 185, 216, 216, 216, 216, 225, 225, 225, 225, 239, 239, 239, 239, 268, 268, 268, 268, 277, 277, 277, 277, 352, 352, 352, 352, 378, 378, 378, 378, 389, 389, 389, 389, 416, 416, 416, 416, 452, 452, 452, 452, 480, 480, 480, 480, 495, 495, 495, 495, 516, 516, 516, 516, 543, 543, 543, 543, 562, 562, 562, 562, 598, 598, 598, 598, 943, 943, 943, 943, 999, 999, 999, 999, 1046, 1046, 1046, 1046, 1069, 1069, 1069, 1069], "q = (0, 1/2, 1/2)": [57, 57, 58, 58, 60, 60, 69, 69, 79, 79, 92, 92, 99, 99, 104, 104, 112, 112, 116, 116, 119, 119, 120, 120, 129, 129, 136, 136, 155, 155, 168, 168, 173, 173, 183, 183, 187, 187, 191, 191, 210, 210, 220, 220, 224, 224, 230, 230, 241, 241, 243, 243, 264, 264, 265, 265, 271, 271, 278, 278, 360, 360, 364, 364, 376, 376, 380, 380, 388, 388, 391, 391, 410, 410, 416, 416, 446, 446, 449, 449, 472, 472, 477, 477, 497, 497, 505, 505, 514, 514, 524, 524, 543, 543, 546, 546, 552, 552, 555, 555, 598, 598, 603, 603, 943, 943, 944, 944, 998, 998, 1007, 1007, 1024, 1024, 1037, 1037, 1078, 1078, 1083, 1083]}, "dispersion_cm-1": {"(ζ, 0, 0)": {"ζ = 0": [0, 0, 0, 31, 41, 57, 60, 67, 72, 73, 73, 74, 78, 83, 86, 92, 106, "…", 1054, 1059, 1062, 1117, 1119], "ζ = 1/4*": [13, 16, 29, 29, 47, 49, 58, 68, 68, 73, 76, 77, 78, 82, 87, 92, "…", 1053, 1059, 1061, 1117, 1119], "ζ = 1/2": [23, 23, 33, 33, 53, 53, 56, 56, 70, 70, 78, 78, 79, 79, 90, 90, 103, 103, 113, 113, 118, 118, 123, 123, 133, 133, 133, 133, 141, 141, "…", 977, 977, 1007, 1007, 1052, 1052, 1060, 1060, 1118, 1118]}, "(0, ζ, 0)": {"ζ = 0": [0, 0, 0, 31, 54, 57, 60, 67, 72, 73, 73, 74, 83, 86, 88, 92, 102, "…", 1054, 1059, 1062, 1084, 1119], "ζ = 1/4*": [30, 39, 52, 60, 60, 63, 68, 71, 74, 83, 94, 96, 97, 99, 105, "…", 1051, 1059, 1062, 1078, 1099], "ζ = 1/2": [52, 52, 58, 58, 61, 61, 63, 63, 85, 85, 97, 97, 104, 104, 105, 105, 109, 109, 114, 114, 125, 125, 127, 127, 131, 131, 133, 133, 143, 143, "…", 1003, 1003, 1045, 1045, 1046, 1046, 1067, 1067, 1071, 1071]}, "(0, 0, ζ)": {"ζ = 0": [0, 0, 0, 31, 41, 57, 60, 67, 73, 73, 74, 74, 78, 83, 86, 96, 102, "…", 1054, 1062, 1084, 1094, 1119], "ζ = 1/4*": [23, 24, 32, 51, 51, 53, 61, 62, 64, 72, 75, 78, 79, 89, 94, "…", 1049, 1069, 1087, 1094, 1108], "ζ = 1/2": [30, 30, 47, 47, 49, 49, 66, 66, 77, 77, 80, 80, 88, 88, 91, 91, 100, 100, 105, 105, 112, 112, 116, 116, 127, 127, 131, 131, 132, 132, "…", 977, 977, 1025, 1025, 1036, 1036, 1086, 1086, 1091, 1091]}}, "density_of_states": {"bin_width_cm-1": 100, "percent_of_modes": [12, 22, 16, 11, 10, 13, 3, 0, 0, 6, 7, 0]}, "mean_frequency_cm-1": 385, "mean_frequency_by_element_cm-1": {"Bi": 112, "Mn": 194, "P": 631, "O": 454}, "debye_temperature_of_the_mean_frequency_K": 739, "widest_gap_cm-1": 321, "branch_groups": [{"branches": 100, "range_cm-1": [0, 586], "kinetic_energy_percent": {"O": 58, "Mn": 24, "Bi": 12}}, {"branches": 4, "range_cm-1": [595, 621], "kinetic_energy_percent": {"O": 77, "P": 21}}, {"branches": 16, "range_cm-1": [942, 1119], "kinetic_energy_percent": {"O": 69, "P": 31}}], "zero_point_energy_meV_per_atom": 71.7, "vibrational_free_energy_meV_per_atom": {"50 K": 71, "100 K": 69, "200 K": 58, "298 K": 39, "600 K": -53, "1000 K": -229}, "vibrational_entropy_J_per_K_mol_atoms": {"50 K": 2.1, "100 K": 6.5, "200 K": 14.8, "298 K": 21.5, "600 K": 36.0, "1000 K": 48.0}, "isochoric_heat_capacity_J_per_K_mol_atoms": {"50 K": 4.1, "100 K": 8.9, "200 K": 15.1, "298 K": 18.5, "600 K": 22.6, "1000 K": 24.0}, "isochoric_specific_heat_at_298_K_J_per_g_K": 0.414, "mean_on_site_force_constant_N_per_m": {"Bi": 238, "Mn": 148, "P": 974, "O": 268}, "rms_displacement_along_one_axis_at_298_K_Å": {"Bi": 0.085, "Mn": 0.091, "P": 0.081, "O": 0.114}, "rms_displacement_along_one_axis_at_0_K_Å": {"Bi": 0.032, "Mn": 0.045, "P": 0.042, "O": 0.063}, "rms_displacement_by_axis_at_298_K_Å": {"Bi": {"a": 0.084, "b": 0.083, "c": 0.087}, "Mn": {"a": 0.102, "b": 0.09, "c": 0.08}, "P": {"a": 0.087, "b": 0.076, "c": 0.08}, "O": {"a": 0.124, "b": 0.114, "c": 0.103}}}, "ground_state": {"method": "r²SCAN+U", "program": "dft", "energy_above_hull_meV_per_atom": 0, "magnetic_order": "antiferromagnetic"}, "notes_on_the_results": {"notes": ["The optical frequencies at Γ are without the shift of the longitudinal modes, which takes none above the highest.", "The zone's boundary is listed only where a wave doubles the cell. The softest mode there has 56% of its kinetic energy on Bi, 21% on Mn and 19% on O, and moves the atoms mostly along b. O moves furthest.", "The forces are those of its calculated antiferromagnetic order at 0 K.", "The remaining notes are on the crystal's structure and ground state.", "The ground state's band edges weren't searched for again with spin–orbit coupling, so its gap with that may be too wide."]}, "run_times": {"this_property": ["r²SCAN+U single point, 151 runs (spin-polarised): from 45 s (40 atoms, 64 k-points) to 11 min (80 atoms, 32 k-points) on 16 vCPUs, summing to 8.6 h.", "PBEsol+U single point, 2 runs (40 atoms, spin-polarised): 14 s (24 k-points) and 39 s (105 k-points) on 16 vCPUs (AMD EPYC).", "PBEsol+U relaxation (40 atoms, 24 k-points, spin-polarised, 6 steps): 35 s on 16 vCPUs (AMD EPYC).", "PBEsol+U single point with band energies, 3 runs (40 atoms, 105 k-points, spin-polarised): from 48 s (bands at 21 k-points) to 89 s (bands at 73 k-points) on 16 vCPUs (AMD EPYC), summing to 3.2 min.", "PBEsol+U DFPT permittivity and Born charges with their ground state (40 atoms, 36 k-points, further k-points of its own for the field's response, spin-polarised): 3.5 min on 16 vCPUs (AMD EPYC).", "phonopy, phonon spectrum and thermal properties from given force constants (40 atoms): 18 s on 4 vCPUs (Intel Xeon).", "phonopy, phonon density of states from given force constants (40 atoms): 3 s on 4 vCPUs (Intel Xeon).", "phonopy, phonon dispersion from given force constants (40 atoms): 2 s on 4 vCPUs (Intel Xeon).", "Together these used 141 vCPU-hours."]}}